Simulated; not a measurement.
{"formula": "FrZnCmTe3", "space_group": "Cmcm", "property": "band gap", "method": {"name": "HSE06, without phonons or spin–orbit coupling, but for the values that name the coupling", "program": "dft", "known_error": "We have no test on such magnets, and in our tests on four magnetic dioxides of actinides HSE06 missed the measured gap by 0.3 eV on average."}, "notes": ["Whether the gap is direct is judged in the zone of the magnetic cell, which is twice as large as the crystal's primitive cell and folds its bands.", "That is with the moments along c, and is only an estimate, since a magnet's band edges may be other states in the two methods.", "The remaining notes are on the crystal's structure and ground state.", "Nearly all the compounds of Cm and Fr from which the hull is built are copies of like elements' compounds, so a missing competing phase is likelier than usual.", "r²SCAN+rVV10 can choose the wrong magnetic order, or give one to a crystal that really has none."], "caution": "The crystal's structure or ground state is in some doubt; see the notes after the results.", "structure": {"cell": {"a": 4.439, "b": 17.046, "c": 11.816}, "sites": [["Fr", "4c", 0, 0.2579, 0.25], ["Zn", "4c", 0, 0.5408, 0.25], ["Cm", "4a", 0, 0, 0], ["Te", "4c", 0, 0.9443, 0.25], ["Te", "8f", 0, 0.3775, 0.5602]], "relaxed_in": "r²SCAN+rVV10", "starting_structure": "a guess, made by putting other elements into another crystal's structure, with its cell estimated from like compounds, by learned potentials and a fit to DFT's volumes"}, "values": {"band_gap_eV": 2.16, "gap_type": "direct", "least_direct_gap_eV": 2.16, "band_gap_with_spin_orbit_eV": 1.89}, "ground_state": {"method": "r²SCAN+rVV10", "program": "dft", "energy_above_hull_meV_per_atom": 0, "band_gap_eV": 1.8, "band_gap_with_spin_orbit_eV": 1.52, "magnetic_order": "antiferromagnetic"}, "notes_on_the_results": {"notes": ["The gap with spin–orbit coupling is HSE06's, less the 0.27 eV that the coupling takes from the gap in r²SCAN+rVV10 on this structure.", "The remaining notes are on the crystal's structure and ground state.", "The ground state's band edges weren't searched for again with spin–orbit coupling, so its gap with that may be too wide."]}, "run_times": {"this_property": ["HSE06 single point with band energies (24 atoms, 4 k-points, bands at 3 k-points, spin-polarised): 12 min on 32 vCPUs (Intel Xeon).", "PBEsol+U single point (24 atoms, 4 k-points, spin-polarised): 75 s on 4 vCPUs (Intel Xeon).", "HSE06 single point (24 atoms, 4 k-points, spin-polarised): 6.2 min on 32 vCPUs (Intel Xeon).", "Together these used 9.7 vCPU-hours."]}}